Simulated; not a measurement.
{"formula": "Cs2KCrH6", "space_group": "Fm-3m", "property": "magnetocrystalline anisotropy and orbital moments", "method": {"name": "r²SCAN with spin–orbit coupling, in the projected form, by second variation", "program": "dft", "known_error": "On insulators with first-row d³ or high-spin d⁵ ions in our tests, it missed the measured anisotropy by up to 0.35 meV per magnetic atom. On eight of those in the DFT code, second variation missed by up to 0.13 meV, which was half of that crystal's measured value, and gave the wrong sign for one with a tiny anisotropy. r²SCAN has no unique form for spins that can tilt. On 60 random magnets with small cells, in the DFT code but with older PAW data and coarser k-meshes, the spin–orbit part in its multicollinear form, which we trust less, differed from the projected form's by a median of 21%, and had the other sign for 6. In the projected form, second variation came within 10% of self-consistent runs for 56 of the 58 of those that had both."}, "notes": ["In the calculated order, spins are opposed in half of the Cr–Cr pairs at 6.31 Å and in all at 8.92 Å. The real crystal's pattern can be another.", "The anisotropy is for 0 K, and includes the dipolar energy. We haven't tested the orbital moments against measurements.", "The remaining notes are on the crystal's structure and ground state.", "r²SCAN can choose the wrong magnetic order, or give one to a crystal that really has none."], "caution": "Some of these results are doubtful; see the notes after them.", "structure": {"cell": {"a": 8.924}, "sites": [["Cs", "8c", 0.25, 0.25, 0.25], ["K", "4a", 0, 0, 0], ["Cr", "4b", 0.5, 0.5, 0.5], ["H", "24e", 0.3023, 0, 0]], "relaxed_in": "r²SCAN", "starting_structure": "a calculated one from the Alexandria database"}, "values": {"anisotropy_constant_MJ_per_m3": -0.015, "anisotropy_energy_meV_per_magnetic_atom": -0.017, "easy_plane_at_right_angles_to": "[1 1 −1]", "direction_is_clear_of_the_known_error": false, "orbital_moments_μB": {"spins along [1 1 −1]": {"Cr": -0.019}, "spins along [1 −1 0]": {"Cr": -0.019}}}, "ground_state": {"method": "r²SCAN", "program": "dft", "energy_above_hull_meV_per_atom": 0, "magnetic_order": "antiferromagnetic"}, "notes_on_the_results": {"notes": ["Spin–orbit coupling is added to the collinear state by second variation. In r²SCAN the spin moments within atomic spheres are Cr ±2.19 μB. Without spin–orbit coupling, and on a rough k-mesh, the gap is about 3.4 eV.", "The spins come out lying in the plane at right angles to [1 1 −1]. Along [1 1 −1] they cost 0.0171 meV per magnetic atom more, so K = −0.0154 MJ/m³. K is less than semilocal functionals usually miss by in an insulator, so which direction is easier isn't settled. The order has less symmetry than the crystal, and this is for the domain whose spins are reversed by the shortest step along [110] and kept by that along [011].", "In meV per magnetic atom, the energy along [1 −1 0] less that along [1 1 −1] is made of −0.0021 from spin–orbit coupling in second variation and −0.0151 from the dipolar fields between the atoms (without a sample's shape). Half the change in each element's spin–orbit energy is Cs −0.0031, K −0.0001, Cr +0.0012, H +0.0000. That splits what two elements cause together equally between them, and would add up to the first part if second order were exact.", "Orbital moments are means over a site's atoms, projected on orthogonalised (Löwdin) atomic orbitals, in second variation, and positive where parallel to the atom's spin.", "The dipolar part is summed over the spin density of the run without spin–orbit coupling. It leaves out each atom's field on itself, taking an atom to be all the points that lie nearest to it.", "In its projected form, r²SCAN sees the spin density only along the direction that is being tested, so a tilt of the spins away from that direction has no exchange field.", "The finest k-mesh has 256 points, with a smearing of 0.05 eV. The directions are compared by their free energies at that smearing. The PAW data and the cutoff, of 561 eV, are the defaults of the DFT code.", "The remaining notes are on the crystal's structure and ground state.", "Without a U, the gap in r²SCAN of a compound with moments on an open d shell can be several times too narrow."]}, "run_times": {"this_property": ["r²SCAN single point (20 atoms, 32 k-points, spin-polarised): 12 s on 4 vCPUs (Intel Xeon).", "NumPy and SciPy, dipolar sum over the spin density: 12 s on 4 vCPUs (Intel Xeon).", "r²SCAN single point with force-theorem magnetic anisotropy, continued from the converged state, 2 runs (20 atoms, 32 k-points, spin-polarised): 27 s and 74 s (256-point k-mesh for the non-self-consistent bands) on 4 vCPUs (Intel Xeon).", "Together these used 8.3 vCPU-minutes."]}}